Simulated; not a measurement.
{"formula": "Sr3HfTi2O9", "space_group": "P-3m1", "property": "surface energy and band edges", "of": {"face": "(0 1 -1 1)", "terminations": ["HfTi2O6, with Sr3O3 at 1.99 Å beneath it as cut", "Sr3O3, with HfTi2O6 at 1.99 Å beneath it as cut"]}, "method": {"name": "r²SCAN on a slab, with HSE06 for the band edges that are marked so", "program": "dft", "known_error": "In our tests on ten faces, ionisation energies were on average 0.4 eV off in HSE06 and 0.8 in r²SCAN, and up to 1.1 and 1.7 too low (MgO), and seven faces' affinities 0.3 and 0.4 eV off on average, and up to 0.9 and 1.2; the surface energy is untested."}, "notes": ["The band edges are the crystal's own, and leave out the face's states in the gap, which either side may hold.", "The cut breaks 25.3 Sr–O (2.76 to 2.88 Å), 4.2 Ti–O (1.94 to 1.97 Å) and 2.1 Hf–O (2.05 Å) bonds per nm², for the two new faces together.", "The slab's two sides differ, so its energy and stress are their means, and any pair of numbers is in the order of the terminations.", "The slab is bare and stoichiometric. A learned potential (PET-OMat) chose its cut and starting positions, from which r²SCAN relaxed it, with its middle held. A reconstruction may have been missed.", "The values leave out spin–orbit coupling.", "The remaining notes are on the crystal's structure and ground state.", "The gap in r²SCAN is typically 20 to 30% too narrow, by our tests."], "caution": "Some of these results are doubtful; see the notes after them.", "structure": {"cell": {"a": 5.619, "c": 6.899}, "sites": [["Sr", "1a", 0, 0, 0], ["Sr", "2d", "1/3", "2/3", 0.3245], ["Hf", "1b", 0, 0, 0.5], ["Ti", "2d", "1/3", "2/3", 0.8375], ["O", "3e", 0.5, 0, 0], ["O", "6i", 0.171, 0.829, 0.674]], "relaxed_in": "r²SCAN", "starting_structure": "a calculated one from the Alexandria database", "slab": {"atoms": 75, "thickness_A": 19.9, "surface_cell": {"a": 5.62, "b": 8.9, "gamma": 108.4}}}, "values": {"mean_surface_energy_J_per_m2": 1.23, "ionisation_energy_eV": [6.13, 4.1], "electron_affinity_eV": [3.44, 1.41], "ionisation_energy_hse06_eV": [6.73, 4.79], "electron_affinity_hse06_eV": [2.94, 0.99], "filled_surface_states_above_valence_top_eV": 0.9, "mean_tensile_surface_stress_averaged_over_directions_N_per_m": 1.7, "outer_atoms_move_out_from_slab_middle_A": [{"Ti": -0.16, "O": -0.05, "Hf": -0.02}, {"O": 0.0, "Sr": -0.23}]}, "ground_state": {"method": "r²SCAN", "program": "dft", "energy_above_hull_meV_per_atom": 18, "magnetic_order": "none"}, "notes_on_the_results": {"notes": ["The surface stress isn't converged with thickness: a thinner slab gives 2.0 N/m."]}, "run_times": {"this_property": ["The learned potential PET-OMat, first guess at the structure, which DFT may not use (15 atoms): 10 s on 4 vCPUs (Intel Xeon).", "The learned potential PET-OMat, screening and relaxations of candidate slabs, 3 runs (at most 128 atoms): from 64 s (1 face) to 6.2 min (12 faces) on 16 vCPUs (Intel Xeon), summing to 8.7 min.", "r²SCAN relaxation in a fixed cell, 6 runs (cell with vacuum): from 21 s (45 atoms, 9 k-points, 6 steps) to 77 s (90 atoms, 6 k-points, 8 steps) on 16 vCPUs (AMD EPYC), summing to 4.7 min.", "r²SCAN single point, 9 runs (cell with vacuum): from 9 s (45 atoms, 9 k-points) to 47 s (75 atoms, 16 k-points) on 16 vCPUs (AMD EPYC), summing to 4.5 min.", "r²SCAN single point, 4 runs: from 11 s (15 atoms, 72 k-points) to 22 s (45 atoms, 6 k-points, cell with vacuum) on 4 vCPUs (AMD EPYC), summing to 66 s.", "r²SCAN single point with band energies, 3 runs (cell with vacuum): from 87 s (75 atoms, 12 k-points, bands at 22 k-points) to 2.0 min (90 atoms, 8 k-points, bands at 18 k-points) on 16 vCPUs (AMD EPYC), summing to 5.3 min.", "r²SCAN single point with band energies, 2 runs (15 atoms, bands at 1 k-point): 7 s (36 k-points) and 9 s (4×4×4 k-mesh) on 4 vCPUs (AMD EPYC).", "HSE06 single point with band energies (15 atoms, 4×4×4 k-mesh, bands at 1 k-point): 21 s on 16 vCPUs (AMD EPYC).", "HSE06 single point, 3 runs (cell with vacuum): from 82 s (45 atoms, 6 k-points) to 1.8 min (60 atoms, 6 k-points) on 16 vCPUs, summing to 4.8 min.", "Together these used 7.7 vCPU-hours.", "These runs were for 3 cuts of its faces together."]}}